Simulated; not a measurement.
{"formula": "Cu6CoO8", "space_group": "Fm-3m", "property": "magnetocrystalline anisotropy and orbital moments", "method": {"name": "r²SCAN with spin–orbit coupling, by second variation with a local stand-in for r²SCAN's exchange–correlation kernel in the spins' response", "program": "dft", "known_error": "On 20 ferromagnetic metals in our tests, given their measured structures and orders, it had the measured easy direction for 15 and the anisotropy constant within a factor of two for 10, but another order can reverse its sign."}, "notes": ["These values belong to the calculated collinear order, which may well not be the real one, and another order would have others.", "The finest k-mesh has 216 points, with 108 empty bands and a smearing of 0.1 eV.", "In the calculated order, spins are opposed in all of the Co–Cu pairs at 3.19 Å and in none of the Cu–Cu pairs at 3.19 Å. The real crystal's pattern can be another.", "The remaining notes are on the crystal's structure and ground state.", "r²SCAN+U can choose the wrong magnetic order, or give one to a crystal that really has none."], "caution": "The crystal's structure or ground state is in some doubt; see the notes after the results.", "structure": {"cell": {"a": 9.028}, "sites": [["Cu", "24d", 0, 0.25, 0.25], ["Co", "4a", 0, 0, 0], ["O", "32f", 0.1403, 0.1403, 0.1403]], "relaxed_in": "r²SCAN+U (U = 3 eV on Cu and 2.3 eV on Co)", "starting_structure": "a calculated one, made by putting other elements into a structure from the Materials Project or the Crystallography Open Database and relaxing it with the learned potential PET-OMat"}, "values": {"anisotropy_constant_MJ_per_m3": null}, "ground_state": {"method": "r²SCAN+U", "program": "dft", "energy_above_hull_meV_per_atom": 90, "magnetic_order": "ferrimagnetic", "kind_of_order_is_decided_in_this_method": false}, "notes_on_the_results": {"notes": ["None of the figures below is given as a value, since it is an oxide or a halide that comes out as a metal, which is often false and then spoils the anisotropy.", "Spin–orbit coupling is added to the collinear state by second variation. In r²SCAN the spin moments within atomic spheres are Cu 0.33, Co −2.43, O 0.10 μB. This calculation leaves out the U, so its moments and gap differ from the ground state's.", "Orbital moments within atomic spheres, in second variation, with the spins along a, and positive where parallel to the atom's spin: Cu 0.018; Co 0.073 μB.", "The remaining notes are on the crystal's structure and ground state.", "The magnetic order is undecided, since the lowest states are too close to rank with confidence.", "The Co ions lie on a symmetry axis and, by a rough count from the net moment, may have their d level partly filled. Uniform strains that split it led to no clearly lower state, but no run started from a Jahn–Teller distortion that alternates from ion to ion. So r²SCAN+U could have missed a gap that needs such a distortion, or an order of the orbitals or charges.", "The crystal comes out as a metal with its U, which suits insulators: a U favours moments, and an order of charges or orbitals that would open a gap can be missed."]}, "run_times": {"this_property": ["r²SCAN single point with force-theorem magnetic anisotropy (15 atoms, 6×6×6 k-mesh, spin-polarised): 73 s on 4 vCPUs (Intel Xeon)."]}}